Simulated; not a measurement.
{"formula": "Nb3B2", "space_group": "P4/mbm", "property": "Seebeck coefficient against doping and temperature", "of": {"carriers": "holes"}, "method": {"name": "Boltzmann equation at a constant relaxation time, on HSE06's bands with spin–orbit coupling, as our own script fitted them to its levels and r²SCAN's", "program": "The DFT code and BoltzTraP2 26.3.1", "known_error": "In our tests on five undoped semimetals at 300 K, it had the wrong sign in two, and missed the measured coefficients by 8 to 79 μV/K, while it gave another, Fe₂VAl, a false gap of about 1 eV. In later tests with the DFT code on ScAs and WSi₂, whose bands overlap by over 1 eV, it had the right signs, and missed their small coefficients by up to 7 μV/K. Our only test on a doped crystal whose bands overlap by over 0.1 eV in r²SCAN was Cu₃SbSe₄, which is really a semiconductor, and there it missed measured coefficients by up to 370 μV/K."}, "notes": ["Each mass is that of one parabolic band with as many holes and the same conductivity or Seebeck coefficient. Those are of the holes alone, and count the undoped crystal's own among them.", "The values without an axis are for grains of all orientations side by side.", "While one sign of carrier conducts, the coefficient depends on how the relaxation time changes with energy, and not on its length. The second set of values has scattering in proportion to the density of states, which in doped crystals missed measurements by more, nearly always falling short, and sometimes had the wrong sign. Among undoped semimetals it had the measured sign in CoSi, NbP, NbAs, TaAs and ScAs, but on r²SCAN's bands not in Fe₂VAl.", "Doping only moves the Fermi level in the static crystal's bands, which is crude at 10²¹ per cm³. Phonon drag and polarons are left out, and whether the crystal can be so doped or so heated isn't calculated."], "caution": "Some of these results are doubtful; see the notes after them.", "values": {"seebeck_coefficient_microvolt_per_K": null}, "structure": {"cell": {"a": 6.206, "c": 3.296}, "sites": [["Nb", "2a", 0, 0, 0], ["Nb", "4h", 0.1784, 0.6784, 0.5], ["B", "4g", 0.3946, 0.8946, 0]], "relaxed_in": "r²SCAN", "starting_structure": "a calculated one from the Materials Project"}, "ground_state": {"method": "r²SCAN", "program": "dft", "energy_above_hull_meV_per_atom": 0, "magnetic_order": "none"}, "notes_on_the_results": {"notes": ["The fit to HSE06's levels misses by more than our check allows. The interpolation misses further points by about 12 meV, which is more than our check allows. So the figures are only a guide, and aren't counted as this crystal's values.", "The bands are r²SCAN's, corrected by a fit to HSE06's own levels at 66 k-points. Near the edges the fit misses a point that is left out of it by about 31 meV, on average.", "The bands have an overlap of 2.56 eV, against an overlap of 2.13 eV in r²SCAN with spin–orbit coupling. A narrow gap or an overlap can change much with the method, and these results with it. HSE06 was made self-consistent on a thin k-mesh, which can widen a narrow gap by about 0.05 eV.", "Within 0.3 eV of their top, the valence bands have maxima at a point near k = (0, 0, 0.16) (2 valleys) and at a point near k = (0.5, 0, 0.06) (4 valleys, 0.16 eV lower). Here k is in the reciprocal axes of the conventional cell. Valleys with a barrier of under 15 meV between them count as one.", "BoltzTraP2 interpolated the bands from 742 k-points that symmetry leaves distinct, and misses further points in and around the overlap by about 12 meV.", "If the real crystal has a gap, even HSE06 may leave it too narrow or closed, since the structure was relaxed without one, which can move the bonds that set it.", "The undoped crystal's own electrons and holes change the coefficient by 10 μV/K or more up to 10²¹ per cm³ at 300 K, up to 10²¹ at 600 K and up to 10²¹ at 900 K, and the second set's often at heavier doping and lower temperature too. Those values hang on the overlap, and on giving electrons and holes the same relaxation time.", "The undoped values hang on the overlap, and the coefficient above all on the assumption that electrons and holes have the same relaxation time. At 300, 600 and 900 K the two sets disagree even in its sign, so the bands alone don't settle it.", "The highest power factor is sought among the dopings of 10¹⁷ to 10²¹ per cm³ that give the coefficient the carriers' own sign, and leave the Fermi level within 0.5 eV of the overlap. At 300, 600 and 900 K it is still rising at one of those limits. At 300, 600 and 900 K its coefficient is under 100 μV/K in size, so the carriers' own conduction of heat would leave a poor thermoelectric."]}, "run_times": {"this_property": ["r²SCAN+SOC single point with band energies, 10 runs (10 atoms, 400 k-points): from 10 s (bands at 9 k-points) to 22 s (bands at 126 k-points) on 16 vCPUs (AMD EPYC), summing to 2.6 min.", "Gaussian-process model of a hybrid's correction to the bands, 5 runs: 1 s each on 4 vCPUs (Intel Xeon), summing to 5 s.", "HSE06+SOC single point with band energies, 4 runs (10 atoms, 45 k-points, light settings): from 3.3 min (bands at 13 k-points) to 5.8 min (bands at 18 k-points) on 16 vCPUs (AMD EPYC), summing to 18 min.", "BoltzTraP2, band interpolation and Boltzmann transport (10 atoms, 19 bands, 742 irreducible k-points): 26 s on 4 vCPUs (Intel Xeon).", "BoltzTraP2, band interpolation and search for valleys (10 atoms, 19 bands, 742 irreducible k-points): 17 s on 4 vCPUs (Intel Xeon).", "Together these used 5.4 vCPU-hours."]}}